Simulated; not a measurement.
{"formula": "HfSe3", "space_group": "P2_1/m", "property": "point defect", "of": {"defect": "O on Se's site", "site": ["Se", "2e", 0.7372, 0.25, 0.4469]}, "method": {"name": "HSE06 supercell at one k-point, with the atoms held where r²SCAN+rVV10 left them after a search in PBEsol, and corrected for its size", "program": "VASP 6.6.1, with our DFT code for the band gap and the permittivities, and pydefect 0.10.1 for the correction", "known_error": "This sort of defect wasn't checked systematically, but donors' levels deeper than 0.1 eV were 0.3 eV from measured ones on average, and anion vacancies' 0.5 eV."}, "notes": ["Charges from +2 to −4 were calculated, in a supercell of 48 atoms whose images lie 10.3 Å apart. There, at one mean-value k-point, away from Γ, VASP relaxed 24 defect structures with PBEsol, and then, with r²SCAN+rVV10, the best at each charge that the defect held. A relaxation stops, often at its first step in the second functional, once it is predicted to gain under 4 meV more in the first or 8 meV in the second, and that gain is counted. One that runs out of steps may have up to 50 meV left. The size correction (after Kumagai and Oba) uses a static permittivity of 6.7 to 16.5 by axis. Of three sites it is on the one that is lowest at a charge of 0, by 0.34 and 0.34 eV in PBEsol. Its other charges were started only there, and on another site its levels may differ.", "An electron that might trap itself beside it wasn't sought. Only the nearest neighbours are listed, so longer bonds may be left out.", "The remaining notes are on the crystal's structure and ground state.", "With spin–orbit coupling a gap in r²SCAN+rVV10 is usually too narrow, so it needn't be nearer the real one than the gap without."], "caution": "The crystal's structure or ground state is in some doubt; see the notes after the results.", "values": {"host_band_gap_eV": 0.94, "stable_charges": [0], "transition_levels": []}, "structure": {"cell": {"a": 5.404, "b": 3.726, "c": 9.464, "beta": 97.66}, "sites": [["Hf", "2e", 0.214, 0.25, 0.3435], ["Se", "2e", 0.047, 0.25, 0.8259], ["Se", "2e", 0.6117, 0.25, 0.8307], ["Se", "2e", 0.7372, 0.25, 0.4469]], "relaxed_in": "r²SCAN+rVV10", "starting_structure": "a calculated one from the Materials Project"}, "ground_state": {"method": "r²SCAN+rVV10", "program": "our DFT code", "energy_above_hull_meV_per_atom": 0, "magnetic_order": "none"}, "notes_on_the_results": {"notes": ["VASP then ran HSE06 on two of the defect's structures and on the perfect cell, with the atoms held. Those are the states that were stable in r²SCAN or might become so, and the hybrid hasn't tested any other charge. The valence-band top is the perfect cell's highest level, moved by r²SCAN's step from its k-point to the true top, and the gap of 0.9 eV is HSE06's by our DFT code. These values leave out spin–orbit coupling, which narrows the ground state's gap by 0.11 eV.", "The defect is neutral at every Fermi level, with no level found in the gap. No positive state was found to be stable in the gap. No negative state was found to be stable in the gap.", "Counting from the valence-band top, the study from r²SCAN+rVV10's energies, in the same gap, has no level in the gap.", "At a charge of 0, it has 2 Hf at 2.01 Å, where Se had 4 Hf at 2.71 to 2.88 Å, and lies 0.7 Å off the site.", "The remaining notes are on the crystal's structure and ground state.", "At its size, the gap in r²SCAN+rVV10 is typically 20 to 40% too narrow, by our tests, and can be under half the real one."]}, "run_times": {"this_property": ["Our DFT code, r²SCAN single point, 2 runs (8 atoms): 7 s (48 k-points) and 14 s (210 k-points) on 4 vCPUs (AMD EPYC).", "Our DFT code, r²SCAN single point with band energies (8 atoms, 126 k-points, bands at 191 k-points): 7 s on 16 vCPUs (AMD EPYC).", "Our DFT code, r²SCAN single point with band energies, 3 runs (8 atoms): from 10 s (126 k-points, bands at 19 k-points) to 12 s (126 k-points, bands at 24 k-points) on 4 vCPUs (AMD EPYC), summing to 33 s.", "Our DFT code, HSE06 single point with band energies (8 atoms, 80 k-points, bands at 4 k-points): 2.0 min on 16 vCPUs (Intel Xeon).", "Our DFT code, r²SCAN DFPT Γ-point phonons, permittivity and Born charges with their ground state (8 atoms, 126 k-points, 840-point k-mesh for the density and further k-points of its own for the field's response): 11 min on 16 vCPUs (AMD EPYC).", "pydefect, finite-size charge corrections, 25 runs: 2 to 3 s each on 4 vCPUs (Intel Xeon), summing to 53 s.", "Its runs, timed or not, include those on the perfect crystal, and the semilocal search for the defect's structures."]}}